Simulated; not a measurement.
{"formula": "ScCo3Si2", "space_group": "P6/mmm", "property": "orbital make-up of the electronic states", "method": {"name": "r²SCAN, with Löwdin's projections of the states", "program": "our DFT code", "known_error": "In our tests on 61 crystals, our DFT code and VASP agreed within 0.05 eV on a centre and 1 point on a share nine times in ten, but another choice of orbitals often changes a share by 10 to 60% of itself, and typically moves a centre by 0.1 eV, or by 0.3 for an early metal's d and 0.7 for a metal's p."}, "notes": ["Our DFT code projects the states on free atoms' orbitals, made orthogonal by Löwdin's method, and our own script averages over energy, so counts and shares are approximate.", "A shell's centre is the mean energy of the middle 80% of its filled states, over all its element's atoms, and its marks are the means around their 10% and 90% points. Its count includes its share of the bonds, so a formally empty shell has one too.", "Energies are from the Fermi level, and states are counted down to −12 eV, or −17 for Sc 3d and Si 3p. A shell may have gaps between its marks, so its centre is a mean and needn't be a level. Weight in a distant band can pull a mark far out, and the centre too.", "Densities of states are of both spins, and are converged to about 5%, except beside narrow peaks and in dips. Those at the Fermi level are averaged over about 0.1 eV, so beside a steep edge they take in its tail.", "The rest of the states lies in shells that aren't named, such as most elements' outer s, or in no orbital, as between the atoms. Most metals' empty p shells aren't projected on, so their neighbours' counts and shares take in part of that weight.", "The d shell of Sc is wide enough to take in part of the neighbours' states, so its weight in the filled states and at the Fermi level can be too high.", "The remaining notes are on the crystal's structure and ground state.", "r²SCAN puts the magnetic metals Cr, Fe and Co too low in energy beside many of their compounds, so one that has been made can seem unstable, most of all where that element is among its competing phases."], "structure": {"cell": {"a": 4.992, "c": 3.496}, "sites": [["Sc", "1a", 0, 0, 0], ["Co", "3g", 0.5, 0, 0.5], ["Si", "2c", "1/3", "2/3", 0]], "relaxed_in": "r²SCAN", "starting_structure": "a calculated one from the Open Quantum Materials Database"}, "values": {"filled_shells": {"Sc 3d": {"electrons_per_atom": 1.9, "centre_eV": -2.16, "lower_mark_eV": -6.5, "upper_mark_eV": -0.5}, "Co 3d": {"electrons_per_atom": 8.0, "centre_eV": -1.88, "lower_mark_eV": -4.1, "upper_mark_eV": -0.5}, "Si 3p": {"electrons_per_atom": 3.0, "centre_eV": -4.34, "lower_mark_eV": -7.4, "upper_mark_eV": -1.6}}, "states_at_the_fermi_level_per_eV_per_atom": 0.41, "mean_states_per_eV_per_atom_in_ranges_from_the_fermi_level": {"−1.5 to 0 eV": 1.29, "−0.3 to 0 eV": 0.63, "0 to 0.3 eV": 0.41, "0 to 1.5 eV": 0.61}, "shares_at_the_fermi_level_percent": {"Co 3d": 67, "Si 3p": 15, "Sc 3d": 10, "the rest": 9}, "states_at_the_fermi_level_per_eV_per_atom_of_its_element": {"Sc 3d": 0.24, "Co 3d": 0.55, "Si 3p": 0.18}}, "ground_state": {"method": "r²SCAN", "program": "our DFT code", "energy_above_hull_meV_per_atom": 32, "magnetic_order": "none"}, "notes_on_the_results": {"notes": ["Within 1.5 eV of the Fermi level the density of states, per eV and atom and averaged over about 0.1 eV, is highest (1.89) at −1.00 eV. It stays above half of that from −2.78 to −0.33 eV, which reaches beyond those 1.5 eV. Within 1.5 eV of the Fermi level it is lowest (0.33) at +0.65 eV."]}, "run_times": {"this_property": ["Our DFT code, r²SCAN single point with density of states (6 atoms, 640 k-points, 4,275-point k-mesh for the density of states): 20 s on 4 vCPUs (AMD EPYC)."]}}